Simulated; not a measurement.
{"formula": "K4HgPu3O12", "space_group": "Im-3m", "property": "relaxed structure and formation energy", "method": {"name": "r²SCAN", "program": "dft", "known_error": "On compounds of Pa to Cm in our tests, with or without rVV10, it missed over 50 measured formation enthalpies by 0.07 to 0.08 eV per atom and 147 volumes by 2.2% on average."}, "notes": ["A learned potential took the relaxation's first steps, and DFT finished it. No distortion of lower symmetry was looked for, except any that an order of spins or orbitals brings, so the crystal may be unstable against one.", "The values with spin–orbit coupling rest on a further run, with no atom moved and the spins started along c. All the others leave it out. With Pa to Cm we haven't tested the coupling's effect on the formation energy against measurement, and it can differ much between functionals and between programs.", "The hull is built from a list of measured and predicted phases of these elements, in the same method. Most of those were relaxed by a learned potential and then loosely by DFT, which in a few left the potential's cell as it was.", "In our tests the cohesive energies of Th to Cm missed by up to 1 eV per atom.", "The density takes Pu's mass number as 244.", "A label such as O1 counts that element's sites, in the structure's order.", "Our list of phases has no other structure of this formula, so none was compared.", "A partly filled 5f shell has several states in r²SCAN, and a calculation can end in one that is up to 0.1 eV per atom above the lowest, with another gap and another ranking of the magnetic orders.", "The moments on plutonium are the spins alone, without the orbital moment, which opposes the spin and is usually as large or larger. The real moments on plutonium, and their order, may be quite different, or they may vanish.", "Plutonium has no stable isotope, so this crystal is radioactive.", "r²SCAN can choose the wrong magnetic order, or give one to a crystal that really has none."], "caution": "Some of these results are doubtful; see the notes after them.", "structure": {"cell": {"a": 8.513}, "sites": [["K", "8c", 0.25, 0.25, 0.25], ["Hg", "2a", 0, 0, 0], ["Pu", "6b", 0, 0.5, 0.5], ["O", "12d", 0.25, 0, 0.5], ["O", "12e", 0.275, 0, 0]], "relaxed_in": "r²SCAN", "before_relaxation": {"source": "a calculated one from the Alexandria database", "space_group": "Im-3m", "cell": {"a": 8.609}, "sites": [["K", "8c", 0.25, 0.25, 0.25], ["Hg", "2a", 0, 0, 0], ["Pu", "6b", 0, 0.5, 0.5], ["O", "12d", 0.25, 0, 0.5], ["O", "12e", 0.2753, 0, 0]]}}, "values": {"formation_energy_eV_per_atom": -2.324, "energy_above_hull_meV_per_atom": 35, "cohesive_energy_eV_per_atom": 4.71, "band_gap_eV": 0.09, "density_g_per_cm3": 6.9, "volume_Å3_per_atom": 15.42, "magnetic_order": "ferromagnetic", "kind_of_order_is_decided_in_this_method": false, "net_moment_μB_per_formula_unit": 6.0, "formation_energy_with_spin_orbit_eV_per_atom": -2.391, "band_gap_with_spin_orbit_eV": 0.0, "dimensions_of_bonding": 3, "is_polar": false, "nearest_neighbours_Å": {"Pu–O": 1.92, "Hg–O": 2.34, "K–O": 3.01}, "neighbours": {"K": "12 O (6 at 3.01 and 6 at 3.02 Å) [KO₁₂ cuboctahedron]", "Hg": "6 O at 2.34 Å [HgO₆ octahedron]", "Pu": "6 O (2 at 1.92 and 4 at 2.13 Å) [PuO₆ octahedron, uneven bonds]", "O1": "2 Pu at 2.13 Å (180° apart) and 4 K at 3.01 Å", "O2": "1 Pu at 1.92 Å, 1 Hg at 2.34 Å and 4 K at 3.02 Å"}, "shortest_distances_of_other_pairs_Å": {"K–Hg": 3.69, "K–Pu": 3.69}, "lowest_mixture_of_other_formulas": [{"formula": "K2Pu2O7", "space_group": "P-1", "share_of_atoms": 0.55, "formation_energy_eV_per_atom": -2.639, "structure_is_by_analogy": true}, {"formula": "K2PuO4", "space_group": "I4/mmm", "share_of_atoms": 0.35, "formation_energy_eV_per_atom": -2.475, "structure_is_from": "the Materials Project"}, {"formula": "HgO", "space_group": "Pnma", "share_of_atoms": 0.1, "formation_energy_eV_per_atom": -0.403, "structure_is_from": "the Materials Project"}], "energy_above_that_mixture_meV_per_atom": 35}, "notes_on_the_results": {"notes": ["Through its 6 O, Hg shares corners with 6 Pu. Through its 6 O, Pu shares corners with 2 Hg and 4 Pu (Pu–O–Pu 180°). That count leaves out K.", "The formation energy is relative to bcc K, solid Hg, distorted δ-Pu (not its usual form, antiferromagnetic in r²SCAN, unlike the real metal) and O₂ molecules.", "The magnetic order is undecided, since the lowest states are too close to rank with confidence.", "The gap depends on the order: in r²SCAN and on the same k-points, another state, with opposed spins and no net moment, has a gap of 0.59 eV.", "Whether the band gap is direct is left open, since the calculated cell is nearly 4 copies of a smaller one, whose bands it folds together. r²SCAN puts the filled 5f levels of plutonium too high and the empty ones too low, so the real gap may be much wider than r²SCAN's, as it was by 1.5 to 2 eV in our tests of three dioxides.", "With spin–orbit coupling any gap is at most 0.04 eV."]}, "run_times": {"relaxation_and_ground_state": ["The learned potential PET-OMat, first guess at the structure, which DFT may not use (20 atoms): 12 s on 4 vCPUs (AMD EPYC).", "r²SCAN single point, 6 runs (20 atoms): from 18 s (3×3×3 k-mesh, spin-polarised) to 56 s (5×5×5 k-mesh, spin-polarised) on 4 vCPUs (Intel Xeon), summing to 3.9 min.", "r²SCAN single point, 10 runs (spin-polarised): from 8 s (20 atoms, 6×6×6 k-mesh) to 4.3 min (40 atoms, 32 k-points, light settings) on 16 vCPUs, summing to 8.9 min.", "r²SCAN relaxation, 2 runs (20 atoms, spin-polarised): 16 s (4×4×4 k-mesh, 5 steps) and 28 s (5×5×5 k-mesh, 2 steps) on 16 vCPUs.", "r²SCAN single point with band energies, 3 runs (20 atoms, spin-polarised): from 12 s (108 k-points, bands at 47 k-points) to 24 s (108 k-points, bands at 10 k-points) on 16 vCPUs, summing to 58 s.", "r²SCAN single point with band energies (20 atoms, 108 k-points, bands at 6 k-points, spin-polarised): 51 s on 4 vCPUs (Intel Xeon).", "r²SCAN+SOC single point with band energies (20 atoms, 5×5×5 k-mesh, bands at 11 k-points): 3.9 min on 16 vCPUs (Intel Xeon).", "Together these used 4.2 vCPU-hours."]}}